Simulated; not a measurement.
{"formula": "CuInTe2", "space_group": "I-42d", "property": "point defect", "of": {"defect": "Sn on In's site"}, "method": {"name": "HSE06 supercell at one k-point, with the atoms held where r²SCAN+rVV10 left them after a search in PBEsol, and corrected for its size", "program": "VASP 6.6.1, with our DFT code for the band gap and the permittivities, our DFT code for the step to the valence-band top, and pydefect 0.10.1 for the correction", "known_error": "Twenty donors' levels were 0.13 eV from measured ones on average, but the eight deeper than 0.1 eV were 0.3 off and the worst 1.2. Any check of this hybrid's levels against measurement, here or in the notes, used r²SCAN's step from the supercell's highest filled level to the valence-band top. None was repeated with the hybrid's own step, which is used here. That step is calculated in our DFT code, and is taken to be the same in VASP."}, "notes": ["Charges from +1 to −1 were calculated, in a supercell of 48 atoms whose images lie 11.6 Å apart. There, at one mean-value k-point, away from Γ, VASP relaxed eight defect structures with PBEsol, and then, with r²SCAN+rVV10, the best at each charge that the defect held. A relaxation stops, often at its first step in the second functional, once it is predicted to gain under 4 meV more in the first or 8 meV in the second, and that gain is counted. One that runs out of steps may have up to 50 meV left. The size correction (after Kumagai and Oba) uses a static permittivity of 12.0 to 12.4 by axis, from our DFT code's perturbation theory with r²SCAN. That functional gives this crystal a direct gap of only 0.48 eV, so the permittivity is a rough one, from a coarse k-mesh that avoids the points of high symmetry.", "Only the nearest neighbours are listed, so longer bonds may be left out.", "The remaining notes are on the crystal's structure and ground state.", "The ground state's two gaps alone don't show whether spin–orbit coupling has inverted the bands.", "r²SCAN+rVV10 puts Cu's and Ag's filled d levels too high, so such a compound's gap is typically 0.6 to 1.1 eV too narrow, and can close.", "With spin–orbit coupling a gap in r²SCAN+rVV10 is usually too narrow, unless the bands are inverted, so it needn't be nearer the real one than the gap without."], "caution": "Some of these results are doubtful; see the notes after them.", "values": {"host_band_gap_eV": 1.02, "stable_charges": [1, 0, -1], "transition_levels": [{"charges": "+1/0", "above_valence_band_eV": 0.67, "below_conduction_band_eV": 0.35}, {"charges": "0/-1", "above_valence_band_eV": 0.97, "below_conduction_band_eV": 0.05}]}, "structure": {"cell": {"a": 6.197, "c": 12.416}, "sites": [["Cu", "4a", 0, 0, 0], ["In", "4b", 0, 0, 0.5], ["Te", "8d", 0.2157, 0.25, 0.125]], "relaxed_in": "r²SCAN+rVV10", "starting_structure": "a measured one from the Crystallography Open Database"}, "ground_state": {"method": "r²SCAN+rVV10", "program": "our DFT code", "energy_above_hull_meV_per_atom": 0, "magnetic_order": "none"}, "notes_on_the_results": {"notes": ["VASP then ran HSE06 on three of the defect's structures and on the perfect cell, with the atoms held. Those are the states that were stable in r²SCAN or might become so, and the hybrid hasn't tested any other charge. The valence-band top is the perfect cell's highest level, moved by HSE06's own step from its k-point to the true top, and the gap of 1.0 eV is HSE06's by our DFT code. These values leave out spin–orbit coupling, which narrows the ground state's gap by 0.18 eV. The step from the perfect cell's highest filled level to the valence-band top is 0.42 eV, by two HSE06 runs in our DFT code on r²SCAN+rVV10's structures: the perfect supercell at its one k-point, and the crystal's own cell on a k-mesh. Having only one k-point shifts that level, usually downwards through the exact exchange, and counting the step from it cancels that error.", "As the Fermi level rises through the gap, the defect's charge goes from +1 to 0, then −1. (+1/0) lies 0.67 eV above the valence-band top and 0.35 eV below the conduction-band bottom. (0/−1) lies 0.97 eV above the valence-band top and 0.05 eV below the conduction-band bottom.", "Counting from the valence-band top, the study from r²SCAN+rVV10's energies, in the same gap, has (+1/0) at 0.64 eV; (0/−1) at 0.99 eV.", "At a charge of +1, it has 4 Te at 2.82 Å, where In had 4 Te at 2.81 Å. At a charge of 0, with one unpaired electron and 78% of the atoms' spin on one Sn and four Te, it has 4 Te at 2.93 Å, where In had 4 Te at 2.81 Å. At a charge of −1, it has 4 Te at 3.03 Å, where In had 4 Te at 2.81 Å.", "The level (0/−1) lies so near the conduction-band bottom that the charge −1 may not be stable."]}, "run_times": {"this_property": ["Our DFT code, r²SCAN single point, 2 runs (8 atoms): 7 s (36 k-points) and 10 s (144 k-points) on 4 vCPUs (AMD EPYC).", "Our DFT code, r²SCAN single point with band energies, 3 runs (8 atoms): from 9 s (75 k-points, bands at 4 k-points) to 18 s (5×5×5 k-mesh, bands at 61 k-points) on 4 vCPUs (AMD EPYC), summing to 38 s.", "Our DFT code, HSE06 single point with band energies (8 atoms, 75 k-points, bands at 1 k-point): 62 s on 16 vCPUs (AMD EPYC).", "Our DFT code, r²SCAN DFPT permittivity and Born charges with their ground state (8 atoms, 32 k-points): 6.4 min on 4 vCPUs (AMD EPYC).", "Our DFT code, r²SCAN DFPT Γ-point phonons with their ground state (8 atoms, 32 k-points): 18 min on 4 vCPUs (AMD EPYC).", "pydefect, finite-size charge corrections, 12 runs: 2 to 3 s each on 4 vCPUs (AMD EPYC), summing to 28 s.", "Our DFT code, HSE06 single point of the perfect supercell for the step to the valence-band top (48 atoms, 1 k-point): 17 s on 16 vCPUs (Intel Xeon).", "Our DFT code, HSE06 single point with band edges for the step to the valence-band top (8 atoms, 100 k-points): 18 s on 16 vCPUs (Intel Xeon).", "Its runs, timed or not, include those on the perfect crystal, and the semilocal search for the defect's structures."]}}